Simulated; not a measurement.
{"formula": "Mg2P2Se6", "space_group": "R-3", "property": "electronic permittivity and Born charges", "method": {"name": "HSE06 perturbation theory, with the ions held, on the structure from r²SCAN+rVV10", "program": "dft", "known_error": "In our tests of HSE06 on 19 crystals without moments, the electronic permittivity was typically 2% from the measured one, and at worst 35% too low."}, "notes": ["The indices and the reflectance, at normal incidence, hold well below the gap and above the vibrations, and the polarisability is by Clausius and Mossotti's relation. A single permittivity is a mean over directions, and the single index and the reflectance follow from the mean electronic permittivity. The principal indices are listed lowest first, and the birefringence is their spread.", "Tensors have x along a and y in the plane of a and b, and a Born tensor is that of the atom at its site's listed position, with a row for each direction of the field.", "The structure's stability wasn't tested in HSE06.", "The remaining notes are on the crystal's structure and ground state.", "The gap in r²SCAN+rVV10 is typically 20 to 30% too narrow, by our tests."], "structure": {"cell": {"a": 6.394, "c": 20.234}, "sites": [["Mg", "6c", 0, 0, 0.1677], ["P", "6c", 0, 0, 0.4451], ["Se", "18f", 0.0016, 0.3384, 0.2514]], "relaxed_in": "r²SCAN+rVV10", "starting_structure": "a measured one from the Crystallography Open Database"}, "values": {"electronic_permittivity": 5.84, "refractive_index": 2.42, "principal_refractive_indices": [2.127, 2.548, 2.548], "birefringence": 0.422, "reflectance_below_the_gap": 0.172, "electronic_polarisability_Å3_per_formula_unit": 35.2, "electronic_permittivity_tensor": [[6.49, 0, 0], [0, 6.49, 0], [0, 0, 4.52]], "born_charges_e": [{"site": "Mg", "mean": 2.14, "tensor": [[2.56, 0, 0], [0, 2.56, 0], [0, 0, 1.3]]}, {"site": "P", "mean": 1.71, "tensor": [[2.24, 0.03, 0], [-0.03, 2.24, 0], [0, 0, 0.65]]}, {"site": "Se", "mean": -1.28, "tensor": [[-1.47, -0.18, -0.04], [-0.16, -1.73, -0.17], [0.03, 0.01, -0.65]]}]}, "ground_state": {"method": "r²SCAN+rVV10", "program": "dft", "energy_above_hull_meV_per_atom": 0, "magnetic_order": "none"}, "run_times": {"this_property": ["HSE06 single point (10 atoms, 25 k-points): 33 s on 16 vCPUs (AMD EPYC).", "HSE06 DFPT permittivity and Born charges with their ground state (10 atoms, 25 k-points): 7.1 min on 16 vCPUs (AMD EPYC).", "HSE06 DFPT permittivity and Born charges with their ground state (10 atoms, 81 k-points): 14 min on 32 vCPUs (AMD EPYC).", "r²SCAN DFPT permittivity and Born charges with their ground state (10 atoms, 25 k-points): 97 s on 4 vCPUs (Intel Xeon).", "r²SCAN DFPT permittivity and Born charges with their ground state (10 atoms, 81 k-points, 200-point k-mesh for the field's response in a reduced basis): 2.5 min on 16 vCPUs (AMD EPYC).", "Together these used 10 vCPU-hours."]}}